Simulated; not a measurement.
{"property": "capture of carriers at a defect's level", "host": "bixbyite In₂O₃", "formula": "In2O3", "space_group": "Ia-3", "defect": "a vacancy of O", "symbol": "v_O", "level": "(+2/+1)", "series": ["Capture at the levels of v_O in bixbyite In₂O₃", "Capture at the (+2/+1) level of v_O in bixbyite In₂O₃, alone and with a neighbouring defect", "Capture at the (+2/+1) level of defects on a site of O in bixbyite In₂O₃", "Capture at the (+2/+1) level of a vacancy on an anion's site, in several hosts"], "method": "Every value is calculated by DFT, and not measured, in our plane-wave PAW DFT code. Each is under its method's name: the screened hybrid HSE06; DD-r²SCAN, which is r²SCAN with a share of 1/ε∞ = 0.232 of unscreened exact exchange; the middle-range hybrid HISS; or plain r²SCAN, whose gap is too narrow. The cell has 160 sites, on r²SCAN's lattice, with one mean-value k-point and smooth cutoffs centred on 510 eV (HSE06 and HISS) and 540 eV (DD-r²SCAN and r²SCAN). Each charge's start came from a search of many sites, shapes and spins in r²SCAN and HSE06, on an earlier build. HSE06 relaxed those starts. To find two states that a downhill path joins, one charge's structure is then given the other charge and relaxed. Each method relaxed both states at those spins, and followed each along the line through the minima, with closed shells kept unpolarised. Lower electronic states were searched for at both minima's structures, and not at the other points. The points take a looser SCF tolerance than the default, which moved a test's energy by under 0.2 meV. Where the carrier leaves its orbital on the defect, the difference of the two curves is extended as a straight line. Levels have Kumagai and Oba's correction (Phys. Rev. B 89, 195205), and count from that method's own band edges. The ions beyond the cell are added, as a second vibration that a point charge displaces, to the relaxation energies, Huang–Rhys factors, light, barriers and cross-sections. Cross-sections follow Alkauskas, Yan and Van de Walle (Phys. Rev. B 90, 075202), on each method's anharmonic curves. All take HSE06's electron–phonon coupling with the bands within 26 meV of the edge, uncorrected for the cell's charge, and a point charge's Sommerfeld factor at HSE06's harmonic mean mass. That analysis is by our own code. There is no spin–orbit coupling, dispersion term, vibrational entropy or narrowing of the gap by vibrations.", "lab_check": {"result": "This kind missed most of the marks that were set before it was compared with measurements. Only its levels passed. The figures are HSE06's, mostly for Si, Ge and GaN, and no gate oxide or silicon nitride was checked.", "levels": "Passed in HSE06 and DD-r²SCAN, and missed in the other two. 55 of 57 were found, and missed by 0.13 eV on average (10% of the gap), and by up to 0.67. DD-r²SCAN's missed by 0.13, HISS's by 0.18 and r²SCAN's by 0.28. Differences within a host missed by 0.14 eV, which is 90% of their mean size, though those over 0.2 eV had the right sign in 93% of pairs. The only three in oxides (Ga₂O₃ and ZnO) were all about 0.4 eV too shallow (34 to 71% of their depth). HSE06's gaps of GaN and AlN are 8% too narrow, and the other hybrids' 5 to 16% too wide. Oxides' gaps may be further off.", "relaxation_energies": "Missed. 20 were too large by 0.17 eV on average (53% of the measured mean), as an offset and not a factor, and the other hybrids' were larger still. In GaN about 0.07 eV of that comes from how the measured ones are defined. Changes within a host were good to 28%, and those over 0.1 eV had the right sign in 96% of pairs. Ten phonon energies were 37% too low, largely as they leave out the ions beyond the cell.", "light": "Missed. All 16 energies were too low, by 0.45 eV on average (17%; DD-r²SCAN's missed by 12% and HISS's by 11%) and by up to 1.3 in ZnO, though changes over 0.2 eV within a host all had the right sign. Ten widths in GaN were within 11% on average, but their order was unreliable.", "cross_sections": "Missed badly. 30 of 44 got a value. The 16 that release under three times their relaxation energy were off by a median factor of 10, and by up to 10⁵. The other 14 were off by a median factor of about 6,000, and by up to 10¹⁰ or more, nearly all too low, as were all 7 at attractive centres.", "barriers": "Missed. The cross-sections' own had a value for only 11, which missed by 0.02 eV on average, or as much as their size. Of the 16 classical barriers on the curves, 8 were under 0.1 eV, and the rest were 0.12 to 2.3 eV. So a high barrier or a small cross-section here doesn't show that the real capture is slow."}, "known_error": "A random sample, of 69 levels of 25 defects, was repeated in HSE06 in a cell about twice as large, at one k-point. In gaps over 2 eV the levels moved by 0.3% of the gap on average, the relaxation energies by 1.5% of their mean and the barriers by 5% of theirs. In narrower gaps those were 1.3%, 7% and 27%, the last mostly in a few cases. Cross-sections typically moved under twofold, but at worst by over 10⁵ (in Ge). By the later, fuller set of those repeats, about one in nine distances between the minima, and one in seven Huang–Rhys factors, moved by 10% or more. Searching 26 crossings in all coordinates changed their barriers by about 20% of their mean, and lowered 5 by over 0.1 eV. In a small cell, VASP's HSE06 repeated 172 sums of the two relaxation energies to 0.3% of their mean in the wider gaps, and to 0.5% in the narrower. In one more it ended in another electronic state, and was 55% higher. A barrier that rests on an extended curve is rough. Searching 61 defects again, with three times the random moves, found a lower state at 7 of their 183 stable charges (4%).", "definitions": "Q is the mass-weighted distance along the straight line from the higher charge's minimum (x = 0) to the lower's (x = 1). A charge's relaxation energy is its energy at the other's structure above its own minimum. Its phonon energy is from the cell's curvature along Q about that minimum, and its Huang–Rhys factor counts the phonons in its relaxation. A barrier on the curves is the least classical energy at which the two states meet, with the carrier at its band's edge. Tunnelling or a crossing off the line can make a real activation energy far lower, and a repulsive centre's field adds to it. Marcus's is (released − λ)²/4λ, for the mean relaxation energy λ, where the two are within twofold. A capture is inverted if it releases more than the final charge's relaxation energy. Light's energies are vertical ones, between the level and that band's edge. They're given where they lie in the gap and both charges keep the carrier on the defect, and don't show that it glows. A width is at half height, for a Gaussian. It takes one vibration along the line for all those in the cell, and so is narrower than they would give wherever soft and stiff ones both take part. A cross-section is for direct capture by many phonons alone, into one final structure, and is the coefficient over √(3kT/m), with the density-of-states mass. It leaves out capture through excited or hydrogen-like states, other vibrations, Auger capture and light, so a real one can be far larger. The carrier is taken to be in its band, though many oxides trap holes by themselves. A host's atom between the sites, with an empty site beside it, has sometimes just swung aside by about 1 Å, with its bonds whole. A small v is a vacancy.", "notes_with_values_in_HSE06_unless_they_name_another_method": ["In this host HSE06 traps a hole with no defect, about 0.12 eV from its band's edge. So a defect binds one only by as much as its level is deeper than that.", "Some of these results are doubtful; see the notes after them."], "band_gap_eV": {"HSE06": 2.6, "DD-r²SCAN": 3.52, "HISS": 3.55, "r²SCAN": 1.67}, "level_above_valence_band_eV": {"HSE06": 2.53, "DD-r²SCAN": 3.05, "HISS": 3.23, "r²SCAN": 1.69}, "distance_between_the_minima_u½Å": {"HSE06": 2.04, "DD-r²SCAN": 2.65, "HISS": 2.74, "r²SCAN": 1.82}, "longest_move_of_an_atom_Å": {"HSE06": 0.1, "DD-r²SCAN": 0.13, "HISS": 0.13, "r²SCAN": 0.09}, "part_of_each_relaxation_energy_from_ions_beyond_the_cell_eV": 0.22, "states": [{"charge": 2, "net_spin_μB": 0, "structure_in_HSE06": "A 4-fold site of O is empty.", "relaxation_energy_eV": {"HSE06": 0.51, "DD-r²SCAN": 0.73, "HISS": 0.8, "r²SCAN": 0.43}, "phonon_energy_meV": {"HSE06": 24, "DD-r²SCAN": 24, "HISS": 25, "r²SCAN": 23}, "Huang_Rhys_factor": {"HSE06": 15.0, "DD-r²SCAN": 24.0, "HISS": 26.0, "r²SCAN": 12.0}}, {"charge": 1, "net_spin_μB": 1, "structure_in_HSE06": "A 4-fold site of O is empty.", "relaxation_is_a_rough_one_from_an_extended_curve_in": "HSE06, DD-r²SCAN, HISS and r²SCAN", "relaxation_energy_eV": {"HSE06": 0.43, "DD-r²SCAN": 0.63, "HISS": 0.69, "r²SCAN": 0.31}, "phonon_energy_meV": {"HSE06": 15, "DD-r²SCAN": 20, "HISS": 21, "r²SCAN": 13}, "Huang_Rhys_factor": {"HSE06": 17.0, "DD-r²SCAN": 24.0, "HISS": 26.0, "r²SCAN": 9.9}}], "electron_capture": {"reaction": "v_O(+2) + e⁻ → v_O(+1)", "centre": "attractive", "energy_released_eV": {"HSE06": 0.08, "DD-r²SCAN": 0.47, "HISS": 0.32, "r²SCAN": -0.02}, "barrier_rests_on_an_extended_curve_in": "HSE06, DD-r²SCAN, HISS and r²SCAN", "barrier_on_the_curves_eV": {"HSE06": 0.07, "DD-r²SCAN": 0.01, "HISS": 0.05, "r²SCAN": 0.09}, "Marcus's_barrier_eV": {"HSE06": 0.08, "DD-r²SCAN": 0.02, "HISS": 0.06, "r²SCAN": 0.1}, "absorbed_light_that_frees_the_carrier_eV": {"HSE06": 0.59, "DD-r²SCAN": 1.19, "HISS": 1.12, "r²SCAN": 0.4}, "no_cross_section": "No usable electron–phonon coupling was obtained."}, "hole_capture": {"reaction": "v_O(+1) + h⁺ → v_O(+2)", "centre": "repulsive", "energy_released_eV": {"HSE06": 2.53, "DD-r²SCAN": 3.05, "HISS": 3.23, "r²SCAN": 1.69}, "barrier_rests_on_an_extended_curve_in": "HSE06 and r²SCAN", "barrier_on_the_curves_eV": {"r²SCAN": "0.5 to 0.7, by where the extension begins"}, "Marcus's_barrier_eV": {"HSE06": 2.24, "DD-r²SCAN": 2.07, "HISS": 2.06, "r²SCAN": 1.19}, "emitted_light_eV": {"HSE06": 2.01, "DD-r²SCAN": 2.33, "HISS": 2.43, "r²SCAN": 1.27}, "its_width_at_0_K_eV": {"HSE06": 0.39, "DD-r²SCAN": 0.42, "HISS": 0.43, "r²SCAN": 0.36}, "doubts_on_the_cross_section": "In HSE06 the capture releases over three times its relaxation energy, where one vibration gives far too little, and other routes usually take over. The coupling along the line is very weak, as it is where symmetry forbids it, so other vibrations, or a band just past the edge, may carry the capture. A point charge overstates the repulsion of so heavy or weakly screened a carrier.", "direct_multiphonon_cross_section_at_300_K_cm²": {"HSE06": "under 1e-24", "DD-r²SCAN": "under 1e-24", "HISS": "under 1e-24"}, "in_HSE06": {"coupling_eV_per_u½Å": 0.0015, "coupling_taken_at": "v_O(+1)", "Sommerfeld_factor_at_300_K": 3.1e-06}}, "agreement_between_methods": {"the_level_lies": {"in the gap's upper half": "HSE06, DD-r²SCAN and HISS", "outside the gap": "r²SCAN"}, "the_lower_barrier_on_the_curves_is": {"the electron's": "HSE06, DD-r²SCAN and HISS"}, "the_electron's_capture_is": {"not inverted": "HSE06, DD-r²SCAN, HISS and r²SCAN"}, "the_hole's_capture_is": {"inverted": "HSE06, DD-r²SCAN, HISS and r²SCAN"}, "range_of_λ_among_the_hybrids_as_percent_of_its_mean": 44}, "atoms_in_HSE06": {"orbital_that_takes_the_carrier": "By Löwdin's projections at x = 0.75 and one k-point, which can make like atoms differ, it has 9% on In1 (mostly p) and 7% on In3 (mostly p), and 22% on the half of the atoms that is furthest from the defect.", "bonds_and_near_distances_that_change_most_Å_from_+2_to_+1": ["In3–In1 4.234 → 4.057", "In4–In1 4.280 → 4.123", "In2–In1 3.668 → 3.560", "In9–O5 2.431 → 2.332", "In5–O1 2.340 → 2.279", "In6–O1 2.258 → 2.214", "O6–In1 2.113 → 2.152", "O2–In7 2.314 → 2.276", "In8–O4 2.244 → 2.209"], "shortest_distances_between_a_vacancy's_neighbours_Å": ["In–In 3.60 → 3.52 (3.36 in the perfect crystal)", "In–In 3.67 → 3.56 (3.37 in the perfect crystal)", "In–In 3.69 → 3.61 (3.37 in the perfect crystal)", "In–In 3.71 → 3.61 (3.36 in the perfect crystal)", "In–In 4.23 → 4.06 (3.84 in the perfect crystal)", "In–In 4.28 → 4.12 (3.86 in the perfect crystal)"], "columns": "atom | place at x = 0, in Å from the defect's middle | move to x = 1, in Å | moments at x = 0 and 1, in μB | Bader charges likewise", "nearest_atoms": ["In1 | -1.21 1.69 1.05 | 0.05 -0.08 -0.03 | 0.00 0.12 | 1.90 1.76", "In3 | 1.58 -1.49 1.02 | -0.06 0.06 -0.01 | 0.00 0.10 | 1.92 1.82", "In4 | -0.87 -1.51 -1.77 | 0.03 0.05 0.06 | 0.00 0.07 | 1.92 1.85", "O1 | 0.06 2.50 -0.45 | 0.01 0.10 0.00 | 0.00 0.04 | -1.29 -1.30", "O2 | 0.39 0.03 -2.59 | 0.02 0.01 -0.05 | 0.00 0.03 | -1.30 -1.31", "O3 | 0.44 -2.59 -0.41 | 0.00 -0.05 0.01 | 0.00 0.03 | -1.30 -1.30", "O4 | 2.65 -0.36 -0.44 | 0.03 0.00 -0.01 | 0.00 0.02 | -1.30 -1.30", "O5 | -2.08 -0.02 1.80 | -0.07 0.00 0.06 | 0.00 0.03 | -1.31 -1.31", "In5 | 1.45 3.71 0.98 | -0.01 0.01 -0.01 | 0.00 0.01 | 1.97 1.97", "In6 | -1.48 3.71 -1.58 | 0.01 0.01 0.00 | 0.00 0.01 | 1.97 1.96", "O6 | -2.35 2.80 2.44 | 0.03 -0.02 -0.03 | 0.00 0.00 | -1.31 -1.31", "In7 | 1.45 -1.35 -4.12 | -0.01 0.00 0.01 | 0.00 0.01 | 1.98 1.97", "In8 | 4.31 -1.34 -1.58 | -0.01 0.00 0.01 | 0.00 0.01 | 1.97 1.96", "In9 | -3.67 1.20 3.17 | 0.01 -0.01 -0.01 | 0.00 0.01 | 1.97 1.96"]}, "curves_in_HSE06": {"columns": "x | Q in u½Å | the cell's energy in eV above its own minimum, of v_O(+2) | of v_O(+1). Brackets mark a point that the curve leaves out, as one charge's electrons are changing their state there or before it, and a dash one that wasn't obtained.", "points": ["-3.07 | -6.28 | 2.597 | (2.776)", "-2.24 | -4.58 | 1.396 | (1.586)", "-1.45 | -2.97 | 0.595 | (0.784)", "-0.70 | -1.42 | 0.138 | (0.301)", "0.00 | 0.00 | 0.000 | (0.085)", "0.25 | 0.51 | 0.018 | (0.048)", "0.50 | 1.02 | 0.072 | (0.022)", "0.75 | 1.53 | 0.164 | 0.006", "1.00 | 2.04 | 0.292 | 0.000", "2.25 | 4.59 | 1.488 | 0.279", "2.75 | 5.63 | 2.238 | 0.624", "3.48 | 7.13 | (3.570) | 1.412", "4.24 | 8.67 | (5.214) | 2.605"]}, "host_crystal": {"primitive_cell_Å": ["5.0785 5.0785 5.0785", "5.0785 -5.0785 -5.0785", "-5.0785 5.0785 -5.0785"], "supercell_matrix": [[-1, 1, 0], [-1, -1, -2], [-1, -2, -1]], "nearest_image_Å": 14.4, "means_over_directions_in_r²SCAN": {"optical_permittivity": 4.31, "static_permittivity": 10.5, "mean_longitudinal_optical_phonon_meV": 70}, "masses_of_one_band_and_valley_in_HSE06": {"electron": {"density_of_states": 0.22, "harmonic_mean": 0.22}, "hole": {"density_of_states": 5.0, "harmonic_mean": 4.4}}}, "notes_on_the_results": {"notes_with_values_in_HSE06_unless_they_name_another_method": ["In r²SCAN the level lies outside the gap, so one of the two charges would give up its carrier to a band."]}, "run_times": ["HSE06 relaxation and search for lower electronic states in our DFT code, 3 runs (159 atoms): 21 to 33 s each on one H200.", "HSE06 in our DFT code: both charges' relaxations, the points of both curves, and the searches for lower electronic states (159 atoms): 190 s on one H200.", "HSE06 relaxation of the perfect supercell, and band edges in the primitive cell, in our DFT code (160 atoms): 18 s on one H200.", "HSE06 electron–phonon couplings with the band edges in our DFT code (159 atoms): 169 s on one H200.", "DD-r²SCAN in our DFT code: both charges' relaxations, the points of both curves, and the searches for lower electronic states (159 atoms): 222 s on one H200.", "DD-r²SCAN relaxation of the perfect supercell, and band edges in the primitive cell, in our DFT code (160 atoms): 17 s on one H100.", "HISS in our DFT code: both charges' relaxations, the points of both curves, and the searches for lower electronic states (159 atoms): 227 s on one H200.", "HISS relaxation of the perfect supercell, and band edges in the primitive cell, in our DFT code (160 atoms): 38 s on one H200.", "r²SCAN in our DFT code: both charges' relaxations, the points of both curves, and the searches for lower electronic states (159 atoms): 610 s on 32 vCPUs (AMD EPYC).", "r²SCAN relaxation of the perfect supercell, and band edges in the primitive cell, in our DFT code (160 atoms): 28 s on 32 vCPUs (AMD EPYC)."]}